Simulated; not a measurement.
{"formula": "Pu2H5", "space_group": "I4_1/amd", "property": "relaxed structure and formation energy", "method": {"name": "r²SCAN", "program": "dft", "known_error": "On compounds of Pa to Cm in our tests, with or without rVV10, it missed over 50 measured formation enthalpies by 0.07 to 0.08 eV per atom and 147 volumes by 2.2% on average."}, "notes": ["A learned potential took the relaxation's first steps, and DFT finished it. No distortion of lower symmetry was looked for, except any that an order of spins or orbitals brings, so the crystal may be unstable against one.", "The values with spin–orbit coupling rest on a further run, with no atom moved and the spins started along c. All the others leave it out. With Pa to Cm we haven't tested the coupling's effect on the formation energy against measurement, and it can differ much between functionals and between programs.", "The hull is built from a list of measured and predicted phases of these elements, in the same method. Most of those were relaxed by a learned potential and then loosely by DFT, which in a few left the potential's cell as it was.", "In our tests the cohesive energies of Th to Cm missed by up to 1 eV per atom.", "The density takes Pu's mass number as 244.", "The states at the Fermi level are averaged over about 0.1 eV.", "The formation energy leaves out zero-point energy, which matters with so much hydrogen.", "A label such as H1 counts that element's sites, in the structure's order.", "Our list of phases has no other structure of this formula, so none was compared.", "A partly filled 5f shell has several states in r²SCAN, and a calculation can end in one that is up to 0.1 eV per atom above the lowest, with another gap and another ranking of the magnetic orders. In our tests, r²SCAN's volumes for metals with moments on plutonium ran from 6% too small to 10% too large.", "The moments on plutonium are the spins alone, without the orbital moment, which opposes the spin and is usually as large or larger. The real moments on plutonium, and their order, may be quite different, and in many such metals they vanish. With five 5f electrons plutonium's real moment is about 1 μB at most, and with six it is zero, so a larger spin here doesn't mean a larger real moment.", "Plutonium has no stable isotope, so this crystal is radioactive.", "DFT can miss strong correlation in the 5f bands of plutonium, so the real states at the Fermi level may be quite different.", "r²SCAN can give a metal moments that are too large, or that the real one lacks, and can choose the wrong order."], "caution": "Some of these results are doubtful; see the notes after them.", "values": {"formation_energy_eV_per_atom": -0.604, "energy_above_hull_meV_per_atom": 8, "cohesive_energy_eV_per_atom": 3.2, "band_gap_eV": 0.0, "states_at_fermi_level_per_eV_per_atom": 0.44, "unenhanced_sommerfeld_coefficient_mJ_per_K2_per_mol_of_atoms": 1.04, "density_g_per_cm3": 10.8, "volume_Å3_per_atom": 10.83, "magnetic_order": "antiferromagnetic", "kind_of_order_is_decided_in_this_method": true, "net_moment_μB_per_formula_unit": 0.0, "formation_energy_with_spin_orbit_eV_per_atom": -0.589, "band_gap_with_spin_orbit_eV": 0.0, "states_at_fermi_level_with_spin_orbit_per_eV_per_atom": 0.48, "dimensions_of_bonding": 3, "is_polar": false, "nearest_neighbours_Å": {"Pu–H": 2.3, "H–H": 2.4}, "neighbours": {"Pu": "11 H at 2.30 to 2.67 Å and 2 Pu at 3.60 Å (Pu–Pu–Pu 96°)", "H1": "8 H at 2.40 Å and 6 Pu (2 at 2.54 and 4 at 2.67 Å)", "H2": "4 Pu (2 at 2.30 and 2 at 2.34 Å)"}, "lowest_mixture_of_other_formulas": [{"formula": "PuH3", "space_group": "P6_3/mmc", "share_of_atoms": 0.571, "formation_energy_eV_per_atom": -0.592, "structure_is_from": "the Materials Project"}, {"formula": "PuH2", "space_group": "Fm-3m", "share_of_atoms": 0.429, "formation_energy_eV_per_atom": -0.638, "structure_is_from": "the Materials Project"}], "energy_above_that_mixture_meV_per_atom": 8}, "structure": {"origin_choice": 2, "cell": {"a": 5.34, "c": 10.636}, "sites": [["Pu", "8e", 0, 0.25, 0.1138], ["H", "4a", 0, 0.75, 0.125], ["H", "16f", 0.2783, 0, 0]], "relaxed_in": "r²SCAN", "before_relaxation": {"source": "a calculated one, made by putting other elements into a structure from the Materials Project or the Crystallography Open Database and relaxing it with the learned potential PET-OMat", "left_out_as_compressed": true, "compared_with": "the relaxed cell, which is over 3% larger"}}, "notes_on_the_results": {"notes": ["Through its 11 H, Pu shares faces with 10 Pu, edges with 2 Pu, and corners with 3 Pu.", "The formation energy is relative to distorted δ-Pu (not its usual form, antiferromagnetic in r²SCAN, unlike the real metal) and H₂ molecules.", "The relaxed crystal is itself among the listed phases, one built by analogy with a form of Nd₂H₅.", "In its magnetic order, a distortion shifts atoms by up to 0.01 Å, which is averaged out in the structure that is given."]}, "run_times": {"relaxation_and_ground_state": ["r²SCAN single point, 4 runs (14 atoms, spin-polarised): from 28 s (75 k-points) to 1.8 min (288 k-points, light settings) on 4 vCPUs (Intel Xeon), summing to 4.7 min.", "r²SCAN single point, 12 runs (spin-polarised): from 18 s (14 atoms, 288 k-points, light settings) to 2.7 min (28 atoms, 300 k-points) on 16 vCPUs, summing to 11 min.", "r²SCAN relaxation, 3 runs (spin-polarised): from 22 s (14 atoms, 245 k-points, 8 steps) to 2.5 min (28 atoms, 128 k-points, 6 steps) on 16 vCPUs, summing to 4.4 min.", "r²SCAN single point with band energies (28 atoms, 300 k-points, bands at 91 k-points, spin-polarised): 2.0 min on 16 vCPUs (Intel Xeon).", "r²SCAN single point with density of states (28 atoms, 64 k-points, 512-point k-mesh for the density of states, spin-polarised): 58 s on 16 vCPUs (Intel Xeon).", "r²SCAN+SOC single point with density of states (28 atoms, 64 k-points, 512-point k-mesh for the density of states): 8.4 min on 16 vCPUs (Intel Xeon).", "Together these used 7.5 vCPU-hours."]}}